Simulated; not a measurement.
{"formula": "HfRhCuZn", "space_group": "I-4m2", "property": "electric field gradients and quadrupole couplings", "method": {"name": "r²SCAN", "program": "dft", "known_error": "In our tests on 74 crystals, 83 quadrupole couplings of various elements lay typically 10% from the measured ones, and within 25% four times in five, though small ones can be far off."}, "notes": ["The gradients are for atoms at rest. Vzz is the tensor's principal value of largest size. A coupling is the size of eQVzz/h, for the isotope's tabulated quadrupole moment Q (Stone, IAEA, INDC(NDS)-0833, 2021).", "Spin–orbit coupling is left out, which can move the gradients at and beside Hf. In our tests it moved some heavy elements' by next to nothing, and Bi's in Bi₂Se₃ by over half."], "caution": "Some of these results are doubtful; see the notes after them.", "structure": {"cell": {"a": 3.971, "c": 7.522}, "sites": [["Hf", "2a", 0, 0, 0], ["Rh", "2c", 0, 0.5, 0.25], ["Cu", "2d", 0, 0.5, 0.75], ["Zn", "2b", 0, 0, 0.5]], "relaxed_in": "r²SCAN", "starting_structure": "a calculated one from the Alexandria database"}, "values": {"sites": {"Hf": {"Vzz_1e21_V_per_m2": 1.38, "asymmetry": 0.0, "isotope": "177Hf", "quadrupole_coupling_size_MHz": 113, "highest_NQR_line_MHz": 24.2}, "Rh": {"Vzz_1e21_V_per_m2": -7.32, "asymmetry": 0.0}, "Cu": {"Vzz_1e21_V_per_m2": -1.02, "asymmetry": 0.0, "Vzz_axis": "along c", "isotope": "63Cu", "quadrupole_coupling_size_MHz": 5.42, "highest_NQR_line_MHz": 2.71}, "Zn": {"Vzz_1e21_V_per_m2": 0.12, "asymmetry": 0.0, "isotope": "67Zn", "quadrupole_coupling_size_MHz": 0.363, "highest_NQR_line_MHz": 0.109}}}, "ground_state": {"method": "r²SCAN", "program": "dft", "energy_above_hull_meV_per_atom": 102, "magnetic_order": "none"}, "notes_on_the_results": {"notes": ["By Löwdin's projections, Cu's d orbitals hold 9.68 electrons, and dxy + dx²−y² − (dxz + dyz)/2 − dz² is −0.03, with z along the axis of Vzz. These counts move charge from anions to cations, so they compare only between sites with like neighbours, and to about 0.03 electron. A positive imbalance makes Vzz more positive, but uneven p orbitals, which aren't counted, often outweigh it.", "At Hf, Rh and Zn, a coarser mesh of k-points may change the gradient by up to a quarter, or by 0.04 × 10²¹ V/m² where it is small."]}, "run_times": {"this_property": ["r²SCAN single point with electric field gradients (4 atoms, 18,000 k-points): 42 s on 16 vCPUs (AMD EPYC).", "r²SCAN single point with electric field gradients (4 atoms, 6,615 k-points): 68 s on 4 vCPUs (Intel Xeon).", "r²SCAN single point (4 atoms, 3,456 k-points): 47 s on 4 vCPUs (AMD EPYC).", "Together these used 19 vCPU-minutes."]}}